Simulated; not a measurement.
{"formula": "Ca3Mg2", "space_group": "P4/mbm", "property": "relaxed structure and formation energy", "method": {"name": "r²SCAN", "program": "dft", "known_error": "On alloys and other crystals with few anions or none in our tests, it missed measured formation enthalpies by 0.05 eV per atom and volumes by 1.5% on average. Its competing phases and elements may have used any of our builds. Put on one zero, their energies agreed within 0.13 meV per atom in nine of ten, but about one magnetic run in fifty ended in another state."}, "notes": ["The hull is built from a list of measured and predicted phases of these elements, in the same method. Most of those were relaxed by a learned potential and then loosely by DFT, which in a few left the potential's cell as it was.", "The states at the Fermi level are averaged over about 0.1 eV.", "A label such as Ca1 counts that element's sites, in the structure's order.", "The formation energy is relative to fcc Ca and hcp Mg.", "Our list of phases has no other structure of this formula, so none was compared."], "structure": {"cell": {"a": 9.227, "c": 4.108}, "sites": [["Ca", "2a", 0, 0, 0], ["Ca", "4h", 0.1693, 0.6693, 0.5], ["Mg", "4g", 0.3764, 0.8764, 0]], "relaxed_in": "r²SCAN", "before_relaxation": {"source": "a calculated one from the Alexandria database", "space_group": "P4/mbm", "cell": {"a": 8.963, "c": 4.329}, "sites": [["Ca", "2a", 0, 0, 0], ["Ca", "4h", 0.1682, 0.6682, 0.5], ["Mg", "4g", 0.3749, 0.8749, 0]]}}, "values": {"formation_energy_eV_per_atom": -0.028, "energy_above_hull_meV_per_atom": 51, "cohesive_energy_eV_per_atom": 1.96, "band_gap_eV": 0.0, "states_at_fermi_level_per_eV_per_atom": 0.93, "unenhanced_sommerfeld_coefficient_mJ_per_K2_per_mol_of_atoms": 2.2, "density_g_per_cm3": 1.6, "volume_Å3_per_atom": 34.98, "magnetic_order": "none", "dimensions_of_bonding": 3, "is_polar": false, "nearest_neighbours_Å": {"Mg–Mg": 3.23, "Ca–Mg": 3.39}, "neighbours": {"Ca1": "4 Mg at 3.66 Å and 10 Ca (8 at 4.00 and 2 at 4.11 Å)", "Ca2": "6 Mg (2 at 3.39 and 4 at 3.42 Å) and 6 Ca (4 at 4.00 and 2 at 4.11 Å)", "Mg": "1 Mg at 3.23 Å and 8 Ca (2 at 3.39, 4 at 3.42 and 2 at 3.66 Å)"}, "lowest_mixture_of_other_formulas": [{"formula": "CaMg2", "space_group": "P6_3/mmc", "share_of_atoms": 0.6, "formation_energy_eV_per_atom": -0.131, "structure_is_from": "the Materials Project"}, {"formula": "Ca", "share_of_atoms": 0.4}], "energy_above_that_mixture_meV_per_atom": 51}, "notes_on_the_results": {"notes": ["DFT reaches this structure both by itself and after a learned potential has taken the relaxation's first steps. No distortion of lower symmetry was looked for, except any that an order of spins or orbitals brings, so the crystal may be unstable against one.", "The relaxed crystal is itself among the listed phases, one from Alexandria.", "No lower state came from starting with parallel or opposed spins. The first, coarse run had moments, which died in the relaxation."]}, "run_times": {"relaxation_and_ground_state": ["The learned potential PET-MAD, first guess at the structure, which DFT may not use (10 atoms): 12 s on 4 vCPUs (AMD EPYC).", "r²SCAN single point, 7 runs (10 atoms): from 8 s (90 k-points, light settings) to 24 s (24 k-points, spin-polarised) on 4 vCPUs (AMD EPYC), summing to 1.7 min.", "r²SCAN single point, 4 runs (spin-polarised, light settings): from 8 s to 18 s (both of those: 10 atoms, 90 k-points) on 16 vCPUs (AMD EPYC), summing to 49 s.", "r²SCAN relaxation, 3 runs (10 atoms): from 12 s (252 k-points, 4 steps) to 23 s (108 k-points, spin-polarised, 5 steps) on 16 vCPUs (AMD EPYC), summing to 54 s.", "r²SCAN relaxation, 2 runs (10 atoms, 63 k-points, 5 steps): 12 to 14 s each on 4 vCPUs (AMD EPYC).", "r²SCAN single point with band energies (10 atoms, 126 k-points, bands at 90 k-points): 6 s on 16 vCPUs (AMD EPYC).", "Together these used 39 vCPU-minutes."]}}